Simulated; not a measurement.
{"formula": "Ag2Cr2SnS6", "space_group": "C2/m", "property": "lattice thermal conductivity", "of": {"temperature_K": 600}, "method": {"name": "the phonons' Boltzmann equation with three-phonon, four-phonon and isotope scattering but none by spins, and wave-like tunnelling between branches, on forces from r²SCAN", "program": "The DFT code, phono3py 4.13 and FourPhonon 1.3, with our own scripts for the force constants", "known_error": "In our test of r²SCAN near 300 K on 7 crystals with such strongly damped phonons, it was typically a factor of 1.4 from the measured value, and mostly too low. None of those was a metal or a magnet, or held hydrogen."}, "notes": ["The crystal is taken as perfectly ordered, and any mixing of its elements on one kind of site, as in a solid solution, would usually lower the conductivity, and greatly if their masses differ widely.", "The conductivity is a mean over directions, for the perfect lattice as it is at 0 K, whether or not that survives to this temperature.", "The force constants were fitted to the forces in 64 randomly displaced supercells, with Born charges found by perturbation theory with PBEsol+U, on the crystal as relaxed in that, with a U of 2.8 eV on Cr.", "The strongest bonds set the cubic forces' share, which says little of a loosely held atom.", "The carriers' medians are weighted by the heat that each mode carries, and that of the free path needn't be the product of the other two. These medians follow whichever modes still carry the heat, so more scattering can raise them.", "Branches are counted from the lowest at each wavevector.", "The phonons' mesh has 990 wavevectors, and a listed mode's share of the heat is that of all its equivalent wavevectors together. The modes nearest Γ also stand for the longer waves that the mesh misses, so their shares, and those of the lowest frequencies, depend on the mesh. The four-phonon rates are sampled at random, so the lifetime and share of a mode that is scattered mostly that way can be far off.", "Tunnelling between branches is in the conductivity, and is left out of the shares of the heat and of the medians.", "An element's sites are numbered in the order in which the structure lists them.", "The heat capacity and the diffusivity too are the vibrations' alone.", "Wavevectors q are in the reciprocal axes of the conventional cell.", "The values leave out spin–orbit coupling.", "The remaining notes are on the crystal's structure and ground state.", "r²SCAN can choose the wrong magnetic order, or give one to a crystal that really has none."], "caution": "Some of these results are doubtful; see the notes after them.", "values": {"conductivity_W_per_m_K": 2.5, "conductivity_by_axis_W_per_m_K": {"a": 2.3, "b": 2.2, "c": 3.0}, "isotopically_pure_conductivity_W_per_m_K": 2.5, "conductivity_in_100_nm_grains_W_per_m_K": 1.9, "conductivity_by_axis_within_one_100_nm_grain_W_per_m_K": {"a": 2.0, "b": 1.9, "c": 2.1}, "frequency_below_which_heat_is_carried_in_100_nm_grains_cm-1": {"50%": 74, "90%": 167}, "percent_of_heat_by_the_lowest_three_branches_in_100_nm_grains": 17, "lattice_thermal_diffusivity_mm2_per_s": 1.4, "isochoric_heat_capacity_MJ_per_m3_K": 1.8, "heat_carriers": {"median_free_path_nm": 12, "median_speed_km_per_s": 2.7, "median_lifetime_ps": 4.6, "percent_of_heat_capacity_that_carries_half_the_heat": 1.9}, "frequency_below_which_heat_is_carried_cm-1": {"50%": 66, "90%": 155}, "percent_of_heat_by_frequency_cm-1": {"0 to 20": 22, "20 to 40": 10, "40 to 60": 14, "60 to 80": 19, "80 to 100": 13, "100 to 120": 6, "120 to 140": 4, "140 to 160": 4, "160 to 180": 3, "180 to 200": 1, "over 200": 5}, "percent_of_heat_by_branch": {"1": 27, "2": 3, "3": 2, "4": 1, "5": 20, "6": 16, "7 to 33": 32}, "modes_that_carry_the_most_heat": [{"branch": 1, "at": "q = (1/11, 1/5, 0)", "equivalent_wavevectors": 4, "frequency_cm-1": 10, "speed_km_per_s": 4.4, "lifetime_ps": 62, "percent_of_heat": 6.0}, {"branch": 1, "at": "q = (1/11, 0, 0)", "equivalent_wavevectors": 2, "frequency_cm-1": 9, "speed_km_per_s": 4.7, "lifetime_ps": 69, "percent_of_heat": 3.8}, {"branch": 1, "at": "q = (1/11, 1/5, −1/9)", "equivalent_wavevectors": 4, "frequency_cm-1": 21, "speed_km_per_s": 3.8, "lifetime_ps": 33, "percent_of_heat": 2.3}, {"branch": 1, "at": "q = (2/11, 1/5, −1/9)", "equivalent_wavevectors": 4, "frequency_cm-1": 18, "speed_km_per_s": 3.8, "lifetime_ps": 34, "percent_of_heat": 1.9}, {"branch": 1, "at": "q = (2/11, 0, −1/9)", "equivalent_wavevectors": 2, "frequency_cm-1": 16, "speed_km_per_s": 4.0, "lifetime_ps": 59, "percent_of_heat": 1.8}, {"branch": 1, "at": "q = (2/11, 0, 0)", "equivalent_wavevectors": 2, "frequency_cm-1": 19, "speed_km_per_s": 4.2, "lifetime_ps": 38, "percent_of_heat": 1.2}, {"branch": 1, "at": "q = (0, 1/5, 1/9)", "equivalent_wavevectors": 4, "frequency_cm-1": 18, "speed_km_per_s": 2.7, "lifetime_ps": 28, "percent_of_heat": 1.0}, {"branch": 1, "at": "q = (0, 1/5, 0)", "equivalent_wavevectors": 2, "frequency_cm-1": 3, "speed_km_per_s": 1.2, "lifetime_ps": 220, "percent_of_heat": 1.0}], "heat_capacity_weighted_anharmonic_linewidth_percent_of_frequency": 6.7, "that_linewidth_without_four_phonon_scattering_percent": 1.5, "cubic_forces_at_classical_thermal_displacements_percent_of_harmonic": 24, "four_phonon_percent_of_heat_carrying_phonons_scattering": 26, "tunnelling_percent_of_conductivity": 8}, "structure": {"cell": {"a": 6.195, "b": 10.811, "c": 7.667, "beta": 106.62}, "sites": [["Ag", "4g", 0, 0.177, 0], ["Cr", "4h", 0, 0.3392, 0.5], ["Sn", "2c", 0, 0, 0.5], ["S", "4i", 0.4112, 0, 0.6828], ["S", "8j", 0.1118, 0.1767, 0.3201]], "relaxed_in": "r²SCAN", "starting_structure": "a calculated one from the Alexandria database"}, "ground_state": {"method": "r²SCAN", "program": "dft", "energy_above_hull_meV_per_atom": 41, "magnetic_order": "antiferromagnetic"}, "notes_on_the_results": {"notes": ["The forces are those of the antiferromagnetic state that was calculated, at 0 K. Its spins then have less symmetry than the crystal, so the fit averages the force constants over their domains, and misses the harmonic forces by 2.2%. Heat that the spins carry is left out, and so is their scattering of phonons. That scattering would lower the lattice's part, above all where the spins are disordered. In our test at 300 K, MnF₂, MnO and MnTe, and NiO and Fe₂O₃ with a U, came out at 0.7 to 1.4 times their measured conductivities, but Cr₂O₃ at 3.4 times.", "The conductivity would be 105% higher without four-phonon scattering, and unchanged in the relaxation-time approximation. The rise without four-phonon scattering is more than those collisions' share suggests, partly since it rests on modes with little other scattering, which are sampled coarsely.", "Our own correction for the longest sound waves, which phono3py's mesh samples poorly, gives 7% of the conductivity.", "The grains' walls are taken to scatter every phonon. The conductivity in grains includes 0.19 W/(m K) of tunnelling, which was calculated again with the walls' scattering added to the modes' widths. The values by axis within one grain include tunnelling.", "Tunnelling isn't calculated again for the mean values without four-phonon scattering and with one isotope of each element, but is held at 0.19 W/(m K).", "By the fitted force constants, the lowest optical mode at Γ is 27 cm⁻¹, moving the atoms mostly along a, with 99% of its kinetic energy on Ag; and the lowest mode of the waves that double the cell, at q = (0, 0, 1/2), is 9 cm⁻¹, moving the atoms mostly along a, with 45% of its kinetic energy on S (29% on S2 and 16% on S1), 29% on Sn and 25% on Cr. Under 40 cm⁻¹ the fit can be off by tens of cm⁻¹, and can hide a weak instability. A mode can be low because its atoms are heavy, so these shares needn't show which atom is held most loosely.", "At 600 K its phonons are strongly damped. Heat then also shifts their frequencies, which is left out, and can change the value by a third or more.", "In its harmonic spectrum, by frozen waves, a mode at Γ or on the zone's boundary is too soft, beside the calculation's noise, to be sure of its frequency or that it's real.", "The remaining notes are on the crystal's structure and ground state.", "In its magnetic order, a distortion strains the crystal by up to 1.9% and shifts atoms by up to 0.05 Å, which is averaged out in the structure that is given.", "Without a U, the gap in r²SCAN of a compound with moments on an open d shell can be several times too narrow."]}, "run_times": {"this_property": ["Drawing of randomly displaced supercells: 2 s on 4 vCPUs (AMD EPYC).", "r²SCAN single point, 68 runs (spin-polarised): from 23 s (66 atoms, 2×2×2 k-mesh) to 2.1 min (110 atoms, 2×2×2 k-mesh) on 16 vCPUs, summing to 60 min.", "PBEsol+U single point, 2 runs (22 atoms, spin-polarised): 10 s (24 k-points) and 19 s (90 k-points) on 16 vCPUs (AMD EPYC).", "PBEsol+U relaxation (22 atoms, 24 k-points, spin-polarised, 6 steps): 22 s on 16 vCPUs (AMD EPYC).", "PBEsol+U single point with band energies, 3 runs (22 atoms, 90 k-points, spin-polarised): from 32 s (bands at 30 k-points) to 70 s (bands at 110 k-points) on 16 vCPUs (AMD EPYC), summing to 2.3 min.", "PBEsol+U DFPT permittivity and Born charges with their ground state (22 atoms, 36 k-points, further k-points of its own for the field's response, spin-polarised): 1.7 min on 16 vCPUs (AMD EPYC).", "phono3py and FourPhonon, phonon Boltzmann transport with three-phonon scattering and randomly sampled four-phonon processes, after a fit of force constants to given forces (11 atoms, 990 three-phonon q-points): 7.3 min on 16 vCPUs (AMD EPYC).", "Together these used 19 vCPU-hours."]}}